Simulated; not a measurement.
{"formula": "Nb2Mn5AlB2", "space_group": "P4/mbm", "property": "magnetic ground state among collinear orders", "method": {"name": "r²SCAN", "program": "dft", "known_error": "On metals of V to Ni other than oxides and halides in our tests, it told rightly whether a magnet has a net moment or is an antiferromagnet in 82 of 96, made strong magnets' net moments 14% too large on average, and gave moments to 13 of 22 that have no magnetic order. Its competing phases and elements may have used any of our builds. Put on one zero, their energies agreed within 0.13 meV per atom in nine of ten, but about one magnetic run in fifty ended in another state."}, "notes": ["The moments are spins alone, and a site's is that within a sphere whose radius is about 0.4 of its atom's shortest bond.", "A label such as Mn1 counts that element's sites, in the structure's order.", "Moments that are too large can reverse the polarisation's sign, as they do in iron.", "In our tests r²SCAN made most magnetic metals' net moments too large, a few by over half. A weak moment can be several times too large, and even a large one may not be real."], "caution": "Some of these results are doubtful; see the notes after them.", "structure": {"cell": {"a": 8.629, "c": 3.17}, "sites": [["Nb", "4g", 0.1754, 0.6754, 0], ["Mn", "2c", 0, 0.5, 0.5], ["Mn", "8j", 0.068, 0.222, 0.5], ["Al", "2a", 0, 0, 0], ["B", "4g", 0.3811, 0.8811, 0]], "relaxed_in": "r²SCAN", "starting_structure": "a calculated one from the Alexandria database"}, "values": {"magnetic_order": "ferrimagnetic", "kind_of_order_is_decided_in_this_method": false, "net_moment_μB_per_formula_unit": 7.5, "magnetisation_T": 0.74, "site_moments_μB": {"Nb": -0.55, "Mn1": 0.4, "Mn2": 2.17, "Al": -0.05, "B": -0.14}, "spin_polarisation_at_fermi_level_percent": -40, "list_of_orders": [{"order": "parallel spins on Mn2 with Nb opposed", "energy_meV_per_magnetic_atom": 0}, {"order": "spins opposed in none of the Mn2–Mn2 pairs at 2.83 Å and half of the Mn1–Mn1 pairs at 3.17 Å", "energy_meV_per_magnetic_atom": 60}, {"order": "spins opposed in none of the Mn2–Mn2 pairs at 2.83 Å and all of the Mn1–Mn1 pairs at 3.17 Å", "energy_meV_per_magnetic_atom": 80}]}, "ground_state": {"method": "r²SCAN", "program": "dft", "energy_above_hull_meV_per_atom": 101}, "notes_on_the_results": {"notes": ["By their coarse meshes of k-points, the list's energies can be several meV off.", "The polarisation is averaged over about 0.1 eV, and is negative since it favours the minority spin.", "The magnetic order is undecided, since the lowest states are too close to rank with confidence. One of them has a net moment of 7.9 μB per formula unit, and the values are for another.", "This is the lowest state found from 19 collinear starts. The list's distances and energies, per magnetic atom, are from rougher runs with fewer k-points, on the structure relaxed from parallel spins. With the two compared states relaxed and with the full k-points, the best other state of short period whose large spins aren't parallel (spins opposed in none of the Mn2–Mn2 pairs at 2.83 Å and all of Mn1–Mn1 at 3.17 Å) lies 70 meV per magnetic atom higher. An order that turns over less often, as with two layers up and two down, or unevenly, as with one spin in four, lies closer to parallel spins, at +60 meV per magnetic atom in the rougher runs, but isn't counted as the best other state. The list leaves out further states, from +97 up. The atoms that count as magnetic here are 4/5 of the Mn."]}}